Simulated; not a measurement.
{"step": "CH3* → CH2* + H*", "face": "Rh(211)", "about": "Part of a network of reactions for the thermal atomic layer deposition of Rh on itself. The slab was cut from the crystal at rev-vdW-DF2's lattice (a = 3.811 Å), and is 8.4 Å thick, with its lowest 50% of atoms held. It has (111) terraces three atoms wide, between (100) steps. In rev-vdW-DF2's tests of this slab with Cl, CO and an adatom, a finer k-mesh than the energies' moved an energy of adsorption by up to 0.02 eV (1.3%), a wider cell (where the site was the same) by 0.006 eV (0.4%), and more held layers by 0.03 eV (1.7%), where the percentages are of those energies' mean size. The clean slab has no moment in rev-vdW-DF2, but r²SCAN+rVV10 has a magnetic state that is 2 meV an atom lower, which isn't used.", "method": "Plane-wave PAW DFT in our DFT code. rev-vdW-DF2 made the structures and vibrations, from starts that learned potentials proposed, and r²SCAN+rVV10, optB88-vdW and RPBE are single points on those structures. optB88-vdW is close kin to rev-vdW-DF2, so their agreement shows little, and RPBE has no dispersion, so it binds large fragments too weakly. A star marks what is adsorbed. Each fragment is alone in its cell on a clean face, where a film that grows is crowded and rough. Energies are electronic, with no zero-point energy unless they say so. The slab is Rh72, with its lowest 36 atoms held, in a cell of 1.07 nm² by 25 Å, with a dipole correction. Its k-mesh is 2×2 shifted for structures and 3×3 for energies, which are extrapolated from a Gaussian smearing of 0.2 eV. Each energy had a search for lower electronic states. rev-vdW-DF2's also tested for a magnet, and the other methods have spin only where it found one. Wavenumbers are with the slab held still, so by the reduced mass the stretch of a bond to one of its atoms is too low, by up to about half where that atom is much the lighter. Reactants and products are each at their lowest found, and apart, from runs that aren't among those timed here. Atoms count as bonded within 1.22 times the sum of their covalent radii plus 0.1 Å, and hollows of different stacking aren't told apart.", "search": "The learned potential PET-MAD began 18 scans and 40 guesses with the bonds half made, and refined the lowest, which it also tried at 24 other places. Another learned potential climbed from 32 copies of the lowest tops. DFT tried 3 of the lowest paths, and a lower one may exist. Moves between sites and conformers are taken to be faster than the step. One calculator jumped between all these structures, which is the likely cause of any warning on its trajectory's energy.", "known_errors": ["Against 15 barriers of small molecules on Ru, Rh, Ir and NiAl, derived from measurements (three are those of functionals that match molecular beams, one of them RPBE), the mean absolute error was 0.41 eV (46% of the mean size) in rev-vdW-DF2, 0.50 (55%) in r²SCAN+rVV10, 0.35 (39%) in optB88-vdW and 0.16 (18%) in RPBE. On average rev-vdW-DF2 put the 7 from the gas 0.56 eV (77%) too low, the 5 splittings on the surface 0.29 eV (31%) too low and the 3 recombinations 0.28 eV (22%) too high. In rev-vdW-DF2, 29 differences between them of over 0.2 eV (0.87 on average) were 58% off, and 86% had the right sign. So rev-vdW-DF2 missed our pass mark (0.2 eV and 25%, with differences under 50% off and 85% right in sign). RPBE met it. Trends between faces are barely tested. No measured case had a halogen, a precursor or a large ligand, or was on Mo or a silicide.", "A random 162 steps were searched again on PET-MAD alone, about three times as hard and from another seed. In rev-vdW-DF2 its top was over 0.1 eV lower (about 14% of a typical barrier) in 24, and that much higher in 11. Only 10 of the lower ones were converged saddles that lead to the products, and those were at most 0.5 eV lower.", "As a test of the program alone, VASP made r²SCAN+rVV10 single points on the same structures for 1099 steps of smaller fragments without spin. Its barriers differed from our DFT code's by a mean 0.004 eV (0.6% of their mean size), and by at most 0.03."], "outcome": "The top is a saddle that was converged on DFT's forces, with a negative curvature along its mode. DFT relaxations from its two sides gave the structures before and after it. Those could stop at 0.05 eV/Å, so either may be a shelf and no true minimum.", "top_above_the_reactants_eV": {"rev-vdW-DF2": 0.4, "r²SCAN+rVV10": 0.41, "optB88-vdW": 0.42, "RPBE": 0.42, "range": "0.02 eV, 5% of their mean size (0.02 eV without RPBE)"}, "reaction_energy_eV": {"rev-vdW-DF2": -0.07, "r²SCAN+rVV10": -0.1, "optB88-vdW": -0.07, "RPBE": -0.03, "range": "0.07 eV, of values near zero (0.03 eV without RPBE)", "signs": "too near zero to tell"}, "rates": {"about": "By transition-state theory, at kT/h over the highest in free energy of the top and the two sides, with no tunnelling, diffusion or count of equivalent paths. Where two fragments meet, a constant is per site, and is to be multiplied by both coverages. The adsorbate's atoms vibrate harmonically on a rigid slab, with imaginary modes and those under 50 cm⁻¹ raised to that, which understates the entropy of what is loosely bound.", "°C": [200, 300, 400], "forward": {"rev-vdW-DF2_zero_point_change_to_the_top_eV": -0.11, "rev-vdW-DF2_prefactor_over_the_top_at_300_°C_per_s": "6.4e+12", "log10_rate_constant_per_s": {"rev-vdW-DF2": [9.6, 10.2, 10.6], "r²SCAN+rVV10": [9.5, 10.1, 10.6], "optB88-vdW": [9.4, 10.0, 10.5], "RPBE": [9.4, 10.0, 10.5], "range": [0.2, 0.2, 0.1], "range_without_RPBE": [0.2, 0.2, 0.1]}}, "backward": {"rev-vdW-DF2_zero_point_change_to_the_top_eV": 0.0, "rev-vdW-DF2_prefactor_over_the_top_at_300_°C_per_s": "9.0e+12", "log10_rate_constant_per_s": {"rev-vdW-DF2": [7.8, 8.7, 9.4], "r²SCAN+rVV10": [7.4, 8.4, 9.1], "optB88-vdW": [7.7, 8.6, 9.3], "RPBE": [8.0, 8.9, 9.6], "range": [0.6, 0.5, 0.5], "range_without_RPBE": [0.4, 0.3, 0.3]}}}, "in_rev-vdW-DF2": {"apart": {"CH3*": "C to 2 Rh; H to 1 Rh", "CH2*": "C to 2 Rh", "H*": "H to 2 Rh"}, "along_the_path": {"before": {"eV_against_the_top_on_the_structures_mesh": -0.39, "parting_C1–H2_Å": 1.15, "bonded": "C to 2 Rh; H to 1 Rh"}, "top": {"eV_against_the_top_on_the_structures_mesh": 0.0, "parting_C1–H2_Å": 1.68, "bonded": "C to 2 Rh; H to 1 Rh"}, "after": {"eV_against_the_top_on_the_structures_mesh": -0.48, "parting_C1–H2_Å": 2.77, "bonded": "C to 2 Rh; H to 2 Rh"}}, "at_the_top": {"bonds_to_the_slab_Å": {"C1–Rh(s)": [2.04, 2.07], "H2–Rh(s)": [1.61]}, "own_bonds_Å": {"C1–H3": 1.1, "C1–H4": 1.1}, "bader_charge_e": -0.18, "bader_charges_e": {"C1": -0.26, "H2": -0.02, "H3": 0.05, "H4": 0.05}, "work_function_eV": {"clean": 5.15, "with_it": 4.98}, "d_band_centre_of_the_bonded_atoms_when_clean_eV": -1.6, "largest_move_of_a_slab_atom_Å": 0.11, "wavenumbers_cm-1": "766i 82 248 353 536 589 830 930 1310 1879 2931 3009", "structure_Å": "C1 0.00 0.00 1.61; H2 1.28 -1.09 1.67; H3 0.57 0.84 2.04; H4 -0.59 -0.54 2.38; Rh(s) -1.19 0.59 0.06; Rh(s) 0.91 -1.08 0.10"}}, "run_times": ["a search for a fragment's poses with the learned potential PET-MAD (76 atoms): 117 s on 16 vCPUs (AMD EPYC).", "a search for a step's saddles with the learned potential PET-MAD (76 atoms): 597 s on 16 vCPUs (Intel Xeon).", "rev-vdW-DF2 search for a saddle and its ends in our DFT code, with the learned potential PET-MAD choosing the steps (76 atoms): 1,800 s on 16 vCPUs (Intel Xeon).", "rev-vdW-DF2 relaxation of a slab in our DFT code (72 atoms): 34 s on 16 vCPUs (AMD EPYC).", "rev-vdW-DF2 single point on a slab in our DFT code, with a search for lower electronic states, 3 runs (72 to 76 atoms): 25 to 376 s each on 16 vCPUs (AMD EPYC).", "r²SCAN+rVV10 single point on a slab in our DFT code, with a search for lower electronic states, 2 runs (72 to 76 atoms): 122 to 190 s each on 16 vCPUs (AMD EPYC).", "optB88-vdW single point on a slab in our DFT code, with a search for lower electronic states, 2 runs (72 to 76 atoms): 38 to 91 s each on 16 vCPUs (AMD EPYC).", "RPBE single point on a slab in our DFT code, with a search for lower electronic states, 2 runs (72 to 76 atoms): 29 to 45 s each on 16 vCPUs (AMD EPYC).", "searches for saddles and their ends with a learned potential, and not DFT (76 atoms): 22 s on one shared H100.", "rev-vdW-DF2 force constants of an adsorbate by finite differences in our DFT code (76 atoms): 556 s on 16 vCPUs (Intel Xeon)."]}